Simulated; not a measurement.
{"formula": "C4H8Li2O8", "space_group": "P-1", "property": "point defect", "of": {"defect": "H vacancy", "site": ["H", "2i", 0.2565, 0.9187, 0.1267]}, "method": {"name": "r²SCAN+rVV10 supercell at one k-point, searched from several starting structures in PBEsol, corrected for its size, and set against HSE06's band edges", "program": "VASP 6.6.1, with our DFT code for the band edges and the permittivity, and pydefect 0.10.1 for the correction"}, "notes": ["Charges from +3 to −1 were calculated, in a supercell of 88 atoms whose images lie 8.5 Å apart. There, at one mean-value k-point, away from Γ, VASP relaxed ten defect structures with PBEsol, and then, with r²SCAN+rVV10, the best at each charge that the defect held. A relaxation stops, often at its first step in the second functional, once it is predicted to gain under 4 meV more in the first or 8 meV in the second, and that gain is counted. One that runs out of steps may have up to 50 meV left. The size correction (after Kumagai and Oba) uses a static permittivity of 3.9 to 4.7 by axis. Of three sites it is on the one that is lowest at a charge of +1, by 2.10 and 4.08 eV in PBEsol. Its other charges were started only there, and on another site its levels may differ. Of the eight sites that H has, only three were calculated.", "The remaining notes are on the crystal's structure and ground state.", "The gap in r²SCAN+rVV10 is typically 20 to 30% too narrow, by our tests."], "caution": "Some of these results are doubtful; see the notes after them.", "values": {"stable_charges": null, "transition_levels": null, "formation_energy_with_fermi_level_at_valence_band_top_eV": null, "formation_energy_with_fermi_level_in_mid_gap_eV": null}, "structure": {"cell": {"a": 6.07, "b": 7.18, "c": 8.918, "alpha": 103.93, "beta": 91.16, "gamma": 100.55}, "sites": [["Li", "2i", 0.1472, 0.3957, 0.395], ["Li", "2i", 0.1608, 0.0025, 0.7727], ["H", "2i", 0.0984, 0.2337, 0.1085], ["H", "2i", 0.1371, 0.7062, 0.8523], ["H", "2i", 0.1344, 0.5829, 0.1282], ["H", "2i", 0.2226, 0.1633, 0.5191], ["H", "2i", 0.2565, 0.9187, 0.1267], ["H", "2i", 0.4497, 0.3071, 0.5526], ["H", "2i", 0.4684, 0.4872, 0.1985], ["H", "2i", 0.4582, 0.0728, 0.3495], ["C", "2i", 0.1028, 0.7469, 0.3566], ["C", "2i", 0.2496, 0.6754, 0.2253], ["C", "2i", 0.3807, 0.8447, 0.1669], ["C", "2i", 0.4948, 0.2369, 0.9741], ["O", "2i", 0.0096, 0.1282, 0.6586], ["O", "2i", 0.0128, 0.7554, 0.812], ["O", "2i", 0.1002, 0.6702, 0.4693], ["O", "2i", 0.2851, 0.1837, 0.9679], ["O", "2i", 0.3381, 0.2349, 0.4668], ["O", "2i", 0.3872, 0.5641, 0.2811], ["O", "2i", 0.3858, 0.6446, 0.9132], ["O", "2i", 0.4654, 0.0236, 0.7185]], "relaxed_in": "r²SCAN+rVV10", "starting_structure": "a measured one from the Crystallography Open Database"}, "ground_state": {"method": "r²SCAN+rVV10", "program": "our DFT code", "energy_above_hull_meV_per_atom": 91, "magnetic_order": "none"}, "notes_on_the_results": {"notes": ["The band edges are HSE06's, by our DFT code, 6.4 eV apart. Aligned by the mean electrostatic potential, HSE06's valence-band top lies 0.78 eV below r²SCAN+rVV10's, and its conduction-band bottom 0.55 eV above r²SCAN+rVV10's, whose gap is 5.12 eV with the supercell's settings. Unless it is said below, a deep level stays put while those edges move, so its depth changes by that edge's shift.", "The defect's levels aren't settled, since at a charge of +3 the whole cell rearranged. Started from the same rearrangement, the perfect supercell gains nothing that matters in PBEsol, so the rearrangement is the defect's own, and reaches too far for this cell.", "The study goes on without counting those runs of the defect, so none of the numbers below is settled. That leaves no calculated state at a charge of +3, though one there may be stable. It may lie far lower, so any formation energy below may be far too high, and any charge beyond those that were calculated is a guess. As the Fermi level rises through the gap, the defect's charge goes from +1 to 0, then −1. (+1/0) lies 2.58 eV above the valence-band top and 3.86 eV below the conduction-band bottom. (0/−1) lies 4.03 eV above the valence-band top and 2.42 eV below the conduction-band bottom.", "At a charge of +1, its nearest C (at first 1.10 Å away) moves about 0.4 Å outwards, and one H and one O have formed a bond of 1.00 Å. At a charge of 0, with one unpaired electron and 53% of the atoms' spin on one C, its nearest C (at first 1.10 Å away) moves about 0.25 Å outwards. At a charge of −1, its nearest C (at first 1.10 Å away) moves about 0.25 Å outwards.", "Formation energy, not settled: 1.14 eV with the Fermi level in mid-gap (−1.45 eV at the valence-band top and −1.28 eV at the conduction-band bottom), with a chemical potential, counted from the element at 0 K, of −0.52 eV for H, in equilibrium with elemental C, solid H₂O from the Materials Project, solid Li₂CO₃ from the Materials Project and solid LiHCO₃ (structure by analogy). By these energies the crystal can't form from H₂ and O₂ at 1000 K and 1 bar (−0.71 eV for H and −1.10 eV for O), so, of the growths that its competing phases allow, the one that needs the least of those gases is taken, whether or not it is the best. Where the energy is below zero, the defect would form until it had moved the Fermi level. These energies put the crystal 91 meV per atom above its competing phases of other formulas, so it is taken as level with them, which narrows the chemical potentials' range or fixes them.", "At a charge of +1 the defect can capture an electron from the conduction-band bottom, which frees 3.86 eV. Its luminescence isn't settled, since its levels aren't, so these numbers are only for information. The atoms then move, by 2.1 amu^½ Å in mass-weighted distance, and give 1.58 eV to phonons, so the emission peaks at 2.28 eV. Of that relaxation, 0.37 eV is the correction for the cell's size, mostly for the ions' polarisation beyond it. The motion and its forces are only those within the cell. By the forces that set off that motion, the phonons' mean energy is 140 meV, and so the Huang–Rhys factor is 11. That makes the band 1.11 eV wide at half its height in the cold, and 1.11 eV at 300 K. The two states' parabolas cross 0.82 eV up, which is the classical barrier to capture without light. Any error in HSE06's gap passes into these energies.", "At a charge of +3 at least one starting structure didn't settle, or rearranged the whole cell, and is left out.", "These further numbers aren't settled. A state at a charge of +3 isn't counted, since the whole cell rearranged. If it is counted, then by r²SCAN+rVV10's own states, at +3, +2, +1, 0 and −1, (+3/+1) lies 1.08 eV above the valence-band top."], "on_the_method": {"known_error": "This sort of defect wasn't checked systematically, but donors' levels deeper than 0.1 eV were 0.4 eV from measured ones on average, and anion vacancies' 0.6 eV; formation energies were 0.5 eV off for Schottky and Frenkel pairs, nearly all in halides, and a like calculation of neutral oxygen vacancies was 0.8 eV off."}}, "run_times": {"this_property": ["Our DFT code, r²SCAN single point, 2 runs (44 atoms): 9 s (36 k-points) and 15 s (120 k-points) on 16 vCPUs (AMD EPYC).", "Our DFT code, r²SCAN single point with band energies, 3 runs (44 atoms, 36 k-points): from 9 s (bands at 15 k-points) to 19 s (bands at 103 k-points) on 16 vCPUs (AMD EPYC), summing to 41 s.", "Our DFT code, HSE06 single point with band energies (44 atoms, 18 k-points, bands at 4 k-points): 2.2 min on 16 vCPUs (Intel Xeon).", "Our DFT code, r²SCAN single point with band energies (44 atoms, 60 k-points, bands at 4 k-points): 13 s on 16 vCPUs (Intel Xeon).", "Our DFT code, r²SCAN DFPT Γ-point phonons, permittivity and Born charges with their ground state (44 atoms, 36 k-points, further k-points of its own for the field's response): 2.7 min on 16 vCPUs (Intel Xeon).", "pydefect, finite-size charge corrections, 14 runs: 2 to 3 s each on 4 vCPUs, summing to 34 s.", "Its runs, timed or not, include those on the perfect crystal, and any on an element, but not those behind its hull of competing phases."]}}